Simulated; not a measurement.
{"formula": "YFe4Al", "space_group": "F-43m", "property": "magnetic moments under pressure", "method": {"name": "r²SCAN, from cells of slightly less and more volume with the shape and atoms relaxed, at 0 K", "program": "dft", "known_error": "In our tests of r²SCAN on three strongly magnetic metals, the net moment's fall with pressure was within 12% of the measured one in two of them, but three times too small in YFe₂, and in 29 crystals whose d ln m/d ln V was 1 or more, another meta-GGA found no magnetic order in half, and typically differed by a factor of two in the rest."}, "notes": ["The remaining notes are on the crystal's structure and ground state.", "r²SCAN puts the magnetic metals Cr, Fe and Co too low in energy beside many of their compounds, so one that has been made can seem unstable, most of all where that element is among its competing phases.", "r²SCAN can give a metal moments that are too large, or that the real one lacks, and can choose the wrong order."], "caution": "Some of these results are doubtful; see the notes after them.", "structure": {"cell": {"a": 7.114}, "sites": [["Y", "4a", 0, 0, 0], ["Fe", "16e", 0.6248, 0.6248, 0.6248], ["Al", "4c", 0.25, 0.25, 0.25]], "relaxed_in": "r²SCAN", "starting_structure": "a calculated one from the Alexandria database"}, "values": {"log_moment_slope_with_log_volume": 1.05, "hydrostatic_bulk_modulus_GPa": 86.5}, "ground_state": {"method": "r²SCAN", "program": "dft", "energy_above_hull_meV_per_atom": 137, "magnetic_order": "ferromagnetic"}, "notes_on_the_results": {"notes": ["With 2% less and more volume (steps of 0.02 in ln V), and the shape and atoms relaxed, in the same magnetic order, the pressure changes by +1.69 and −1.77 GPa, which is a bulk modulus of 86.5 GPa.", "The integral of the spin density's size, which is 1.99 μB per atom, changes by −2.24% when squeezed and by +1.95% when stretched, so d ln m/d ln V is 1.05. The net moment changes by −0.310 and +0.219 μB per formula unit.", "Its elastic constants give a hydrostatic bulk modulus of 81.2 GPa instead, so the modulus and any slopes are rough."]}, "run_times": {"this_property": ["r²SCAN relaxation in a fixed cell, 3 runs (6 atoms, 1,024 k-points, spin-polarised): from 8 s (3 steps) to 21 s (2 steps) on 16 vCPUs, summing to 38 s."]}}